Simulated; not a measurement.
{"formula": "Ti6C2O", "space_group": "P4_2/mnm", "property": "dilute substitutional solute", "of": {"solute": "Rh"}, "method": {"name": "r²SCAN supercell, relaxed in a fixed cell and corrected for its strain", "program": "dft", "known_error": "In pure non-magnetic metals, plain r²SCAN missed 22 measured heats of solution by 0.13 eV on average and up to 0.5, 32 changes of volume by 0.6 Å³ and up to 3.8, with transition metals' the worst, and 18 bindings with a vacancy by 0.07 eV and up to 0.2, and all three heats at saturation were 0.3 to 0.7 eV too high; no compound was checked."}, "notes": ["One atom of Rh took the place of one of Ti or C or O in a supercell of 72 atoms that repeats every 10.0 Å, and the atoms were relaxed in the fixed cell. Each of four unlike sites was calculated.", "An element's sites are numbered in the order in which the structure lists them."], "structure": {"cell": {"a": 4.987, "c": 9.24}, "sites": [["Ti", "4f", 0.2987, 0.2987, 0], ["Ti", "8j", 0.296, 0.296, 0.3355], ["C", "4e", 0, 0, 0.3311], ["O", "2a", 0, 0, 0]], "relaxed_in": "r²SCAN", "starting_structure": "a calculated one from the Open Quantum Materials Database"}, "values": {"replaces": "Ti", "site": ["Ti", "8j", 0.296, 0.296, 0.3355], "heat_of_solution_from_its_element_eV": 1.13, "chemical_potential_of_the_replaced_atom_for_that_heat_from_its_element_eV": -0.11, "heat_of_solution_at_saturation_eV": 2.9, "change_of_volume_Å3_per_solute_atom": -1.0}, "ground_state": {"method": "r²SCAN", "program": "dft", "energy_above_hull_meV_per_atom": 4, "magnetic_order": "none"}, "notes_on_the_results": {"notes": ["Its heat of solution on Ti2 is 1.13 eV, counted from fcc Rh (space group Fm-3m). That is for the growth of the host that favours the solute most, with a chemical potential, counted from the element at 0 K, of −0.11 eV for Ti, in equilibrium with solid Ti₃C₂ from Alexandria, solid Ti₃O from our own calculations and solid Ti₆C₃O₂ from Alexandria. The heat would be 1.20 eV on Ti1, 1.91 eV on C and 2.36 eV on O, in the growth that favours each. So those differences needn't be site preferences. The Rh prefers the site of Ti2 to that of C by 0.91 eV where the host is grown poorest in Ti, and the site of Ti2 to that of C by 0.69 eV where it is poorest in C or O. At saturation the heat on Ti2 is 2.90 eV, with chemical potentials, counted from the elements at 0 K, of −1.77 eV for Rh and −0.11 eV for Ti, in equilibrium with solid Ti₃C₂ from Alexandria, solid Ti₃O from our own calculations, solid Ti₂Rh from the Materials Project and solid Ti₆C₃O₂ from Alexandria. That heat depends on how stable solid Ti₃C₂, solid Ti₃O and solid Ti₆C₃O₂ really are, for which only a predicted structure was used. The higher the heat at saturation, the less dissolves.", "With the Rh on Ti2, relaxing moves the nearest atoms: 2 C by 0.05 Å outwards; 1 O by 0.18 Å outwards. The Rh ends 0.29 Å off the site, and as nearest neighbours has 2 C at 2.03 to 2.07 Å and 1 O at 2.55 Å. By the cell's stress and the host's bulk modulus, each atom of Rh would shrink the crystal by 1.0 Å³, or 8% of a mean atom's volume. The Rh has next to no moment.", "On Ti1 the Rh would change the volume by −0.2 Å³, and has 2 C at 2.06 Å and 1 O at 2.52 Å. On C it would change the volume by +16.6 Å³, ends 0.53 Å off the site, and has 6 Ti at 2.25 to 2.59 Å. On O it would change the volume by +20.4 Å³, and has 6 Ti at 2.26 to 2.49 Å.", "No site between the atoms was calculated. Each cell was relaxed again after the Rh had been pushed 0.3 Å off its place, so that no symmetry could hold it. That lowered the cell's energy by 0.20 eV for the lone Rh on C and 0.09 eV for the lone Rh on O, and the results above are for those forms. A lower form may still have been missed. Zero-point motion and the entropy of vibrations are left out."]}, "run_times": {"this_property": ["Choice of a supercell: 2 s on 16 vCPUs (AMD EPYC).", "r²SCAN single point (18 atoms, 576 k-points): 24 s on 4 vCPUs (AMD EPYC 9R45).", "r²SCAN single point, 14 runs: from 18 s (18 atoms, 576 k-points) to 10 min (72 atoms, 144 k-points) on 16 vCPUs (Intel Xeon), summing to 42 min.", "r²SCAN relaxation in a fixed cell, 14 runs (72 atoms, 16 k-points): from 26 s (4 steps) to 3.1 min (8 steps) on 16 vCPUs, summing to 20 min.", "Together these used 17 vCPU-hours.", "Its runs, timed or not, include those on the perfect crystal, but not any shared ones behind its elements' energies and its competing phases."]}}